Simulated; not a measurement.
{"formula": "Li2Pt3B", "space_group": "P4_332", "property": "sound speeds, the Debye temperature, and rough estimates of the thermal conductivity", "method": {"name": "Christoffel's equation for sound, starting from the crystal as relaxed in MS2", "program": "VASP 6.6.1", "in_general": "The elastic constants, from strained cells in the ground state's own method, give the speeds and the Debye temperature. Cahill's model gives the conductivity of a glass, and Slack's formula a rough one for the crystal, with no scattering calculated and the anharmonicity guessed from Poisson's ratio. In our test on 51 measured crystals, with r²SCAN's elastic constants, Slack's was typically off by a factor of 2.6, either way. The ground state's own program gives the stresses. Our own scripts fit the elastic constants to them, and apply the published formulas."}, "caution": "Some of these results are doubtful; see the notes after them.", "values": {"longitudinal_sound_speed_of_a_polycrystal_in_km/s": null, "shear_sound_speed_of_a_polycrystal_in_km/s": null, "Debye_mean_of_the_sound_speeds_in_km/s": null, "highest_sound_speed_in_any_direction_in_km/s": null, "lowest_sound_speed_in_any_direction_in_km/s": null, "acoustic_impedance_of_a_polycrystal_in_MRayl": null, "Debye_temperature_from_the_elastic_constants_in_K": null, "least_lattice_thermal_conductivity_at_300_K_by_Cahill's_model_in_W/(m_K)": null, "lattice_thermal_conductivity_at_300_K_by_Slack's_formula_in_W/(m_K)": null}, "structure": {"cell": {"a": 6.743}, "sites": [["Li", "8c", 0.4455, 0.4455, 0.4455], ["Pt", "12d", 0.125, 0.6895, 0.5605], ["B", "4a", 0.125, 0.125, 0.125]], "relaxed_in": "MS2", "starting_structure": "a measured one from the Crystallography Open Database"}, "notes_on_the_results": {"notes": ["Sound, from the elastic constants by VASP's MS2: there are no speeds to give.", "Stiffness: a strain of about 2% moves atoms by up to 0.19 Å, which gains up to 9 meV per atom, so the crystal is unstable or nearly so, and there are no reliable elastic constants.", "A linear fit to the stresses all the same gives, in GPa, C₁₁ = 218, C₁₂ = 150, C₄₄ = 55.4 (atoms relaxed under strains of about 2%). Hill's mean of those gives a bulk modulus of 173 GPa and a shear modulus of 45.5 GPa. These numbers may be far off, and don't count as results."]}, "run_times": {"this_calculation": ["The learned potential PET-OMat, finite-difference Hessian to precondition DFT's relaxation, 2 runs (24 atoms): 11 to 13 s each on 4 vCPUs (AMD EPYC).", "VASP, MS2 relaxation in a fixed cell for the elastic constants, 2 runs (24 atoms, 9×9×9 k-mesh): 1.9 h (12 steps) and 2.3 h (14 steps) on 32 vCPUs (AMD EPYC).", "VASP, MS2 single point for the elastic constants (24 atoms, 9×9×9 k-mesh): 6.8 min on 16 vCPUs (AMD EPYC).", "Together these used 136 vCPU-hours."]}}